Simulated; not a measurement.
{"formula": "Cr2VTe4", "space_group": "Cm", "property": "electric field gradients and quadrupole couplings", "method": {"name": "r²SCAN", "program": "dft", "known_error": "In our tests on 74 crystals, none a known magnet or with a U, 83 quadrupole couplings lay typically 10% from the measured ones, but small ones can be far off, and in four salts with nearly degenerate d orbitals Fe's Mössbauer splittings were mostly 1.6 to 3 times too large."}, "notes": ["The gradients are for atoms at rest. Vzz is the tensor's principal value of largest size. A coupling is the size of eQVzz/h, for the isotope's tabulated quadrupole moment Q (Stone, IAEA, INDC(NDS)-0833, 2021). A site's number counts its element's sites in the structure's order.", "Spin–orbit coupling is left out, which can move the gradients at and beside Te. In our tests it moved some heavy elements' by next to nothing, and Bi's in Bi₂Se₃ by over half.", "The gradients are those of the magnetic state, whose order, uneven filling of the orbitals or slight distortion can give a site a gradient or an asymmetry that the structure's symmetry forbids. Where it makes a site's atoms differ, the largest is given. An NQR line leaves out the hyperfine field of that order, which would split it.", "The remaining notes are on the crystal's structure and ground state.", "r²SCAN can give a metal moments that are too large, or that the real one lacks, and can choose the wrong order."], "caution": "Some of these results are doubtful; see the notes after them.", "structure": {"cell": {"a": 14.161, "b": 3.997, "c": 6.952, "beta": 117.6}, "sites": [["Cr", "2a", 0, 0, 0], ["Cr", "2a", 0.2618, 0, 0.2809], ["V", "2a", 0.5236, 0, 0.5677], ["Te", "2a", 0.1419, 0, 0.8324], ["Te", "2a", 0.3798, 0, 0.7339], ["Te", "2a", 0.6275, 0, 0.306], ["Te", "2a", 0.8954, 0, 0.2581]], "relaxed_in": "r²SCAN", "starting_structure": "a calculated one from the Alexandria database"}, "values": {"sites": {"Cr1": {"Vzz_1e21_V_per_m2": -0.31, "asymmetry": 0.96, "isotope": "53Cr", "quadrupole_coupling_size_MHz": 1.12, "highest_NQR_line_MHz": 0.641}, "Cr2": {"Vzz_1e21_V_per_m2": -1.44, "asymmetry": 0.12, "isotope": "53Cr", "quadrupole_coupling_size_MHz": 5.21, "highest_NQR_line_MHz": 2.61}, "V": {"Vzz_1e21_V_per_m2": -1.23, "asymmetry": 0.79, "Vzz_axis": "along b", "isotope": "51V", "quadrupole_coupling_size_MHz": 1.55, "highest_NQR_line_MHz": 0.31}, "Te1": {"Vzz_1e21_V_per_m2": -15.1, "asymmetry": 0.94}, "Te2": {"Vzz_1e21_V_per_m2": -13.3, "asymmetry": 0.74}, "Te3": {"Vzz_1e21_V_per_m2": -10.5, "asymmetry": 0.69}, "Te4": {"Vzz_1e21_V_per_m2": -14.0, "asymmetry": 0.38}}}, "ground_state": {"method": "r²SCAN", "program": "dft", "energy_above_hull_meV_per_atom": 21, "magnetic_order": "ferromagnetic"}, "notes_on_the_results": {"notes": ["By Löwdin's projections, V's d orbitals hold 3.85 electrons, and dxy + dx²−y² − (dxz + dyz)/2 − dz² is −0.11, with z along the axis of Vzz. These counts move charge from anions to cations, so they compare only between sites with like neighbours, and to about 0.03 electron. A positive imbalance makes Vzz more positive, but uneven p orbitals, which aren't counted, often outweigh it.", "At Cr1, Cr2, Te1, Te2, Te3 and Te4, a coarser mesh of k-points may change the gradient by up to a quarter, or by 0.04 × 10²¹ V/m² where it is small.", "Where the asymmetry is near 1, Vzz's sign and axis say little.", "The remaining notes are on the crystal's structure and ground state.", "Another structure of this formula, one from the Materials Project in space group C2/m, lies 19 meV per atom below the crystal."]}, "run_times": {"this_property": ["r²SCAN single point with electric field gradients, 2 runs (7 atoms, spin-polarised): 2.4 min (1,152 k-points) and 4.0 min (2,304 k-points) on 16 vCPUs (Intel Xeon).", "r²SCAN single point (7 atoms, 512 k-points, spin-polarised): 41 s on 16 vCPUs (AMD EPYC).", "Together these used 1.9 vCPU-hours."]}}